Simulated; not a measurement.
{"stack_from_the_bottom_up": "Cu(111) | Al3Ir(11-20)", "subject": "The electrical resistance and the adhesion of a clean, sharp join of two conductors, as at the floor of a via in a chip's wiring.", "series": ["Sharp joins with Cu(111) (what changes is the other conductor, and with it the match of the lattices)", "Sharp joins with Al3Ir(11-20) (what changes is the other conductor, and with it the match of the lattices)"], "method": {"structure": "Plane-wave PAW r²SCAN in our DFT code, at 0 K, with a smooth cutoff centred on 570 eV and no spin–orbit coupling. The slab has 185 atoms and 115 Å², with vacuum beyond it and a dipole correction. Its crystals share one plane lattice, at which each bulk was relaxed along the normal. Each lead's outer planes keep that bulk's spacing, and the upper ones move as one block. The rest was relaxed with 8 k-points in the plane and 0.2 eV of Gaussian smearing, without spin.", "search": "The learned potentials PET-MAD-XS and PET-MAD proposed forms, in 360 relaxations and short anneals. Those varied each crystal's translation and twin, and the number of each lead's atoms at its face (by whole formula units), which come from or go to its bulk. 2 of 2 independent searches ended within 0.01 J/m² of PET-MAD's lowest. r²SCAN relaxed 6 forms, and the lowest that kept both leads' crystals whole is given. The faces, their terminations and orientation, and the repeat were chosen, and not searched. The interfaces were kept sharp, so mixing and reaction weren't tried.", "resistance": "Landauer transmission at zero bias between two semi-infinite perfect crystals, from plane-wave PAW DFT in our DFT code, in r²SCAN, PBEsol, LAK (the meta-GGA of Lebeda, Aschebrock and Kümmel) and PBEsol+SOC (with spin–orbit coupling), all on one structure. The junction's potential comes from a slab of 370 atoms, with about 15 Å or more of each crystal, k-points that span 38 Å or more, a Gaussian smearing of 0.1 eV and no search for lower electronic states. Each crystal's potential comes from a bulk run of its own. The plane waves fade out smoothly around 570 eV in r²SCAN, 360 eV in PBEsol, 570 eV in LAK and 360 eV in PBEsol+SOC. The conductance per area, G, is averaged over the electrons' energies at 300 K, with the atoms at rest, and is summed over 44 inequivalent k-points in r²SCAN, on a fixed mesh of 14×6. With G₁ and G₂ the perfect crystals' ballistic conductances, the specific resistance is 1/G − (1/G₁ + 1/G₂)/2, a formula that takes the arriving electrons' directions to be randomised. 1 fΩ m² is 10⁻¹⁵ Ω m².", "adhesion": "The work of adhesion parts two materials. A bare lead is left with a perfect, pure face, for which any atoms come from or go to its bulk. Each half keeps the stack's plane lattice, and was shaken and relaxed by r²SCAN, with no search for reconstructions. The energies are single points with 16 k-points and 0.15 eV of smearing, extrapolated to none, each with a search for lower electronic states, which tries other magnetic orders in r²SCAN only. PBEsol and RPBE use r²SCAN's structures, scaled evenly to their own mean volume of the two leads."}, "checks_and_errors": {"resistance": "This method missed its lab check. On sharp joins of 27 pairs of elemental metals, the main method differed from the resistances measured in cold, mostly sputtered multilayers by a factor of 1.8 on average, with 16 too high, and several off by over threefold. A magnet counted by a quarter of the sum of its two spins' resistances. Without the 4 pairs that mix most in those samples the mean factor was 1.6. Where two pairs' measurements differ by over 75%, it ordered them rightly 83% of the time. Through a layer of h-BN it was many orders of magnitude under the one measurement, whose transferred sheet may not have been in clean contact. We found no usable measurement for a conducting liner, a residue or a compound's join. As a second code, SIESTA with TBtrans repeated 88 of our smaller junctions in PBEsol, on the same structures and by the same formula. Of those, 53 had a liner or residue, and 81 were drawn at random. It gave no result on 2 more. It hadn't finished 2 more. Our DFT code's whole resistance differed from SIESTA's by a median 1.9%, and by at most 17%.", "adhesion": "Works of adhesion missed our lab check, on 12 similar pairs, nearly all with Cu. Clean cells at 0 K differed from the measurements, most of which were made hot, by 99% of their size on average (10 too high).", "our_tests_of_these_stacks": "In 12 stacks, longer leads with refined k-points moved the resistance by under 4%, but by 9% through graphene. In eight, denser k-points moved the work by under 1%. Relaxing 4 Å more of each lead moved the work by up to 3%, and the resistance by up to 4% in six joins and by 5, 9 and 21% through three crystalline films. In 12 joins drawn at random, a search of twice the effort from another seed found a form over 0.01 J/m² lower once, by 0.02 J/m². Another orientation can change both values far more. ", "limits": "A real join is often rough, mixed or contaminated. A small repeat has no widely spaced misfit dislocations, and fixes the crystals' orientation and strain."}, "layers_in_r²SCAN": {"lower Cu": {"crystal": "fcc", "surface_cells": 21, "principal_strains_in_the_plane_percent": [1.9, -2.5], "strain_along_the_normal_percent": 0.2}, "upper Al3Ir": {"crystal": "space group P6_3/mmc", "surface_cells": 2, "principal_strains_in_the_plane_percent": [2.6, -1.8], "strain_along_the_normal_percent": -0.7, "least_angle_between_its_closest_rows_and_those_of_the_crystal_below_deg": 0}, "atoms_added_to_the_lower_and_the_upper_lead's_perfect_face": [0, 0]}, "resistance": {"by_method": {"r²SCAN": {"specific_resistance_fOhm_m2": 4.76, "conductance_per_fOhm_m2": 0.1383, "perfect_crystal's_ballistic_conductance_per_fOhm_m2": {"lower Cu": 1.12, "upper Al3Ir": 0.247}, "percent_of_channels_reflected": {"lower Cu": 87.6, "upper Al3Ir": 44.0}, "percent_that_must_reflect_for_want_of_a_channel_at_the_same_wavevector_of_this_cell": {"lower Cu": 78.0, "upper Al3Ir": 0.0}, "change_in_the_resistance_on_every_other_k_point_percent": -3.3}, "PBEsol": {"specific_resistance_fOhm_m2": 3.49, "conductance_per_fOhm_m2": 0.1767, "perfect_crystal's_ballistic_conductance_per_fOhm_m2": {"lower Cu": 1.11, "upper Al3Ir": 0.29}, "percent_of_channels_reflected": {"lower Cu": 84.1, "upper Al3Ir": 39.0}, "percent_that_must_reflect_for_want_of_a_channel_at_the_same_wavevector_of_this_cell": {"lower Cu": 74.0, "upper Al3Ir": 0.0}, "change_in_the_resistance_on_every_other_k_point_percent": -0.2}, "LAK": {"specific_resistance_fOhm_m2": 4.82, "conductance_per_fOhm_m2": 0.137, "perfect_crystal's_ballistic_conductance_per_fOhm_m2": {"lower Cu": 1.12, "upper Al3Ir": 0.247}, "percent_of_channels_reflected": {"lower Cu": 87.7, "upper Al3Ir": 44.4}, "percent_that_must_reflect_for_want_of_a_channel_at_the_same_wavevector_of_this_cell": {"lower Cu": 78.0, "upper Al3Ir": 0.0}, "change_in_the_resistance_on_every_other_k_point_percent": -3.2}, "PBEsol+SOC": {"specific_resistance_fOhm_m2": 3.62, "conductance_per_fOhm_m2": 0.1721, "perfect_crystal's_ballistic_conductance_per_fOhm_m2": {"lower Cu": 1.11, "upper Al3Ir": 0.288}, "percent_of_channels_reflected": {"lower Cu": 84.6, "upper Al3Ir": 40.2}, "percent_that_must_reflect_for_want_of_a_channel_at_the_same_wavevector_of_this_cell": {"lower Cu": 74.0, "upper Al3Ir": 0.0}, "change_in_the_resistance_on_every_other_k_point_percent": -1.3}}, "range_across_methods_as_percent_of_their_mean": 32.0, "what_it_adds_to_a_via_of_10_by_10_nm_in_r²SCAN_ohm": 47.6, "specific_resistance_if_the_join_scattered_every_electron_at_random_from_r²SCAN's_leads_fOhm_m2": 2.47}, "adhesion": {"lower Cu | upper Al3Ir": {"work_of_adhesion_J_m2": {"r²SCAN": 2.55, "PBEsol": 2.72, "RPBE": 1.98}, "work_functions_of_the_parted_faces_in_r²SCAN_eV": {"lower half": 4.87, "upper half": 4.67}}}, "other_low_forms": [{"r²SCAN_energy_over_the_given_form_J_m2": 0.007, "r²SCAN_specific_resistance_fOhm_m2": 4.81}], "bonds_and_charges_in_r²SCAN": {"lower Cu | upper Al3Ir": {"spacing_of_the_two_first_layers_A": 2.19, "their_ranges_of_heights_A": [0.26, 0.33], "pairs_of_the_two_materials": {"Cu-Al": {"shortest_A": 2.39, "within_3.04_A": {"per_nm2": 29.4, "mean_A": 2.61}}, "Cu-Ir": {"shortest_A": 2.59, "within_3.28_A": {"per_nm2": 10.4, "mean_A": 2.81}}}, "atoms_at_the_interface": {"lower Cu": {"Cu": {"atoms": 21}}, "upper Al3Ir": {"Al": {"atoms": 12}, "Ir": {"atoms": 4}}}}, "the leads' deeper relaxed planes": {"lower Cu": {"Cu": {"atoms": 42}}, "upper Al3Ir": {"Al": {"atoms": 24}, "Ir": {"atoms": 8}}}}, "structure": {"about": "The relaxed slab. Its first 42 atoms and its next 32 are perfect crystal, which the lower and the upper lead continue.", "cell_A": [[7.4923, 0.0, 0.0], [-0.6321, 15.4098, 0.0], [0.0, 0.0, 33.0]], "atoms_A": [["Cu", 2.407, 3.04, 8.568], ["Cu", 1.247, 5.242, 8.568], ["Cu", 0.086, 7.443, 8.568], ["Cu", 6.418, 9.645, 8.568], ["Cu", 5.257, 11.846, 8.568], ["Cu", 4.096, 14.047, 8.568], ["Cu", 3.568, 0.839, 8.568], ["Cu", 4.905, 3.04, 8.568], ["Cu", 3.744, 5.242, 8.568], ["Cu", 2.583, 7.443, 8.568], ["Cu", 1.423, 9.645, 8.568], ["Cu", 0.262, 11.846, 8.568], ["Cu", 6.594, 14.047, 8.568], ["Cu", 6.065, 0.839, 8.568], ["Cu", -0.09, 3.04, 8.568], ["Cu", 6.242, 5.242, 8.568], ["Cu", 5.081, 7.443, 8.568], ["Cu", 3.92, 9.645, 8.568], ["Cu", 2.76, 11.846, 8.568], ["Cu", 1.599, 14.047, 8.568], ["Cu", 1.07, 0.839, 8.568], ["Cu", 1.136, 3.8, 6.5], ["Cu", -0.025, 6.002, 6.5], ["Cu", 6.307, 8.203, 6.5], ["Cu", 5.146, 10.405, 6.5], ["Cu", 3.986, 12.606, 6.5], ["Cu", 2.825, 14.807, 6.5], ["Cu", 2.297, 1.599, 6.5], ["Cu", 3.633, 3.8, 6.5], ["Cu", 2.473, 6.002, 6.5], ["Cu", 1.312, 8.203, 6.5], ["Cu", 0.152, 10.405, 6.5], ["Cu", 6.483, 12.606, 6.5], ["Cu", 5.323, 14.807, 6.5], ["Cu", 4.794, 1.599, 6.5], ["Cu", 6.131, 3.8, 6.5], ["Cu", 4.97, 6.002, 6.5], ["Cu", 3.81, 8.203, 6.5], ["Cu", 2.649, 10.405, 6.5], ["Cu", 1.488, 12.606, 6.5], ["Cu", 0.328, 14.807, 6.5], ["Cu", 7.292, 1.599, 6.5], ["Al", 0.388, 11.443, 23.333], ["Al", 0.704, 3.739, 23.333], ["Al", 0.201, 15.285, 23.333], ["Al", 0.517, 7.581, 23.333], ["Al", 5.264, 13.975, 23.333], ["Al", 5.58, 6.271, 23.333], ["Al", 2.94, 10.128, 23.333], ["Al", 3.256, 2.423, 23.333], ["Al", 2.817, 12.753, 23.333], ["Al", 3.133, 5.049, 23.333], ["Al", 5.773, 1.191, 23.333], ["Al", 5.457, 8.896, 23.333], ["Ir", 5.402, 11.436, 23.333], ["Ir", 5.718, 3.731, 23.333], ["Ir", 2.679, 15.293, 23.333], ["Ir", 2.995, 7.588, 23.333], ["Al", 4.134, 11.443, 25.453], ["Al", 4.45, 3.739, 25.453], ["Al", 3.947, 15.285, 25.453], ["Al", 4.263, 7.581, 25.453], ["Al", 1.518, 13.975, 25.453], ["Al", 1.834, 6.271, 25.453], ["Al", 6.686, 10.128, 25.453], ["Al", 7.002, 2.423, 25.453], ["Al", 6.563, 12.753, 25.453], ["Al", 6.879, 5.049, 25.453], ["Al", 2.027, 1.191, 25.453], ["Al", 1.711, 8.896, 25.453], ["Ir", 1.656, 11.436, 25.453], ["Ir", 1.972, 3.731, 25.453], ["Ir", 6.425, 15.293, 25.453], ["Ir", 6.741, 7.588, 25.453], ["Cu", 3.657, 0.668, 14.786], ["Cu", 5.152, 2.976, 14.744], ["Cu", 3.814, 5.191, 14.888], ["Cu", 2.766, 7.439, 14.85], ["Cu", 1.551, 9.66, 14.696], ["Cu", 0.362, 11.77, 14.821], ["Cu", 4.314, 13.898, 14.832], ["Cu", 6.141, 0.793, 14.846], ["Cu", 0.166, 3.005, 14.736], ["Cu", 6.313, 5.144, 14.706], ["Cu", 5.288, 7.305, 14.693], ["Cu", 4.052, 9.554, 14.916], ["Cu", 2.907, 11.792, 14.742], ["Cu", 6.759, 13.974, 14.752], ["Cu", 1.132, 0.682, 14.767], ["Cu", 2.667, 2.871, 14.801], ["Cu", 1.366, 5.108, 14.78], ["Cu", 0.336, 7.326, 14.769], ["Cu", 6.537, 9.425, 14.674], ["Cu", 5.429, 11.673, 14.822], ["Cu", 1.801, 13.935, 14.659], ["Cu", 4.918, 1.51, 12.715], ["Cu", 3.799, 3.729, 12.718], ["Cu", 2.608, 5.938, 12.748], ["Cu", 1.472, 8.135, 12.698], ["Cu", 0.277, 10.323, 12.673], ["Cu", 6.619, 12.521, 12.719], ["Cu", 5.475, 14.736, 12.718], ["Cu", 7.417, 1.501, 12.72], ["Cu", 6.311, 3.704, 12.652], ["Cu", 5.084, 5.89, 12.668], ["Cu", 3.967, 8.12, 12.718], ["Cu", 2.815, 10.312, 12.683], ["Cu", 1.617, 12.481, 12.682], ["Cu", 0.482, 14.703, 12.663], ["Cu", 2.422, 1.492, 12.721], ["Cu", 1.328, 3.707, 12.69], ["Cu", 0.127, 5.894, 12.696], ["Cu", 6.477, 8.075, 12.643], ["Cu", 5.281, 10.297, 12.708], ["Cu", 4.139, 12.51, 12.705], ["Cu", 3.004, 14.705, 12.667], ["Cu", 3.666, 2.279, 10.646], ["Cu", 2.52, 4.49, 10.639], ["Cu", 1.355, 6.686, 10.638], ["Cu", 0.193, 8.88, 10.611], ["Cu", 6.515, 11.088, 10.634], ["Cu", 5.362, 13.291, 10.641], ["Cu", 4.836, 0.081, 10.626], ["Cu", 6.169, 2.268, 10.626], ["Cu", 5.014, 4.469, 10.617], ["Cu", 3.842, 6.682, 10.634], ["Cu", 2.696, 8.879, 10.627], ["Cu", 1.528, 11.075, 10.618], ["Cu", 0.365, 13.275, 10.616], ["Cu", 7.331, 0.075, 10.63], ["Cu", 1.175, 2.274, 10.634], ["Cu", 0.029, 4.474, 10.614], ["Cu", 6.349, 6.663, 10.616], ["Cu", 5.189, 8.878, 10.624], ["Cu", 4.031, 11.083, 10.626], ["Cu", 2.861, 13.277, 10.623], ["Cu", 2.342, 0.077, 10.628], ["Al", 4.097, 11.31, 16.838], ["Al", 4.361, 3.774, 16.849], ["Al", 4.035, 15.327, 16.851], ["Al", 4.281, 7.714, 16.824], ["Al", 1.399, 13.977, 17.038], ["Al", 1.9, 6.275, 16.907], ["Al", 6.765, 10.152, 16.938], ["Al", 6.9, 2.332, 16.896], ["Al", 6.489, 12.748, 16.897], ["Al", 7.02, 5.039, 17.012], ["Al", 2.098, 1.279, 16.887], ["Al", 1.701, 8.868, 16.947], ["Ir", 1.609, 11.423, 17.13], ["Ir", 1.86, 3.78, 17.151], ["Ir", 6.54, 15.248, 17.148], ["Ir", 6.773, 7.598, 17.119], ["Al", 0.346, 11.485, 19.133], ["Al", 0.629, 3.667, 19.154], ["Al", 0.275, 15.354, 19.155], ["Al", 0.552, 7.548, 19.121], ["Al", 5.312, 13.984, 19.048], ["Al", 5.541, 6.281, 18.995], ["Al", 2.91, 10.132, 19.046], ["Al", 3.24, 2.434, 19.042], ["Al", 2.857, 12.743, 19.01], ["Al", 3.079, 5.042, 19.064], ["Al", 5.795, 1.182, 19.069], ["Al", 5.484, 8.897, 19.026], ["Ir", 5.351, 11.438, 19.068], ["Ir", 5.64, 3.732, 19.051], ["Ir", 2.759, 15.294, 19.056], ["Ir", 3.043, 7.588, 19.069], ["Al", 4.123, 11.44, 21.2], ["Al", 4.436, 3.732, 21.199], ["Al", 3.962, 15.282, 21.202], ["Al", 4.277, 7.586, 21.197], ["Al", 1.553, 13.966, 21.191], ["Al", 1.849, 6.269, 21.22], ["Al", 6.663, 10.123, 21.204], ["Al", 6.975, 2.42, 21.243], ["Al", 6.543, 12.758, 21.219], ["Al", 6.838, 5.06, 21.185], ["Al", 2.064, 1.197, 21.234], ["Al", 1.729, 8.9, 21.207], ["Ir", 1.641, 11.437, 21.242], ["Ir", 1.955, 3.729, 21.247], ["Ir", 6.442, 15.297, 21.247], ["Ir", 6.76, 7.588, 21.239]]}, "run_times": ["r²SCAN relaxation of a bulk crystal, in our DFT code (1 atoms): 6 s on 8 vCPUs (AMD EPYC).", "r²SCAN relaxation of a bulk crystal, in our DFT code (8 atoms): 29 s on 16 vCPUs (AMD EPYC).", "r²SCAN relaxation of the bulk crystals on their common plane lattice, in our DFT code (8 atoms): 120 s on 16 vCPUs (AMD EPYC).", "search for the stack's forms with the learned potentials PET-MAD-XS and PET-MAD, 2 runs (185 atoms): 841 to 975 s each on 16 vCPUs (AMD EPYC, Intel Xeon).", "r²SCAN relaxation of the stack, in our DFT code, 6 runs (182 to 185 atoms): 201 to 1,190 s each on 32 vCPUs (AMD EPYC, Intel Xeon).", "r²SCAN single point of a strained bulk crystal, in our DFT code (1 atoms): 51 s on 16 vCPUs (AMD EPYC).", "r²SCAN single point, in our DFT code, 3 runs (105 to 185 atoms): 834 to 6,830 s each on 32 vCPUs (AMD EPYC, Intel Xeon).", "r²SCAN relaxation of one of the parted halves, in our DFT code, 2 runs (80 to 105 atoms): 164 to 211 s each on 16 vCPUs (AMD EPYC, Intel Xeon 6975P-C).", "r²SCAN single point, in our DFT code, in which at least one calculation stopped for want of memory: 2,305 s on 16 vCPUs (Intel Xeon).", "PBEsol relaxation of a bulk crystal, in our DFT code (1 atoms): 5 s on 8 vCPUs (AMD EPYC).", "PBEsol relaxation of a bulk crystal, in our DFT code (8 atoms): 31 s on 16 vCPUs (Intel Xeon 6975P-C).", "PBEsol single point, in our DFT code, in which at least one calculation stopped for want of memory: 659 s on 16 vCPUs (Intel Xeon).", "PBEsol single point, in our DFT code, 2 runs (105 to 185 atoms): 35 to 49 s each on one H100.", "RPBE relaxation of a bulk crystal, in our DFT code (1 atoms): 5 s on 8 vCPUs (AMD EPYC).", "RPBE relaxation of a bulk crystal, in our DFT code (8 atoms): 39 s on 16 vCPUs (Intel Xeon).", "RPBE single point, in our DFT code, in which at least one calculation stopped for want of memory: 206 s on 16 vCPUs (AMD EPYC).", "RPBE single point, in our DFT code, 2 runs (105 to 185 atoms): 38 to 50 s each on one H100.", "r²SCAN single point, in our DFT code (80 atoms): 1,396 s on 16 vCPUs (Intel Xeon).", "PBEsol single point, in our DFT code (80 atoms): 603 s on 16 vCPUs (Intel Xeon).", "RPBE single point, in our DFT code (80 atoms): 568 s on 16 vCPUs (Intel Xeon).", "r²SCAN transmission in our DFT code, 2 runs (370 atoms): 252 to 261 s each on one H100.", "PBEsol transmission in our DFT code (370 atoms): 146 s on one H100.", "LAK transmission in our DFT code (370 atoms): 250 s on one H100.", "PBEsol+SOC transmission in our DFT code (370 atoms): 1,397 s on one H100."]}